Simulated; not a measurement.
{"formula": "Cu2CdF8", "space_group": "I422", "property": "effective masses", "method": {"name": "r²SCAN without spin–orbit coupling or phonons, as the bare bands' conductivity masses, averaged over each edge's carriers at 300 K", "program": "The DFT code and BoltzTraP2 26.3.1"}, "notes": ["A carrier's mass is the harmonic mean over directions.", "The distance to the next band is the least at one k-point, among the states within 0.1 eV of the edge.", "The remaining notes are on the crystal's structure and ground state.", "In our tests on oxides and fluorides of Cu or Ag that is beyond divalent, the gap in r²SCAN was typically 45 to 65% narrower than HSE06's, which may itself be too wide."], "caution": "Some of these results are doubtful; see the notes after them.", "structure": {"cell": {"a": 5.303, "c": 10.007}, "sites": [["Cu", "4d", 0, 0.5, 0.25], ["Cd", "2a", 0, 0, 0], ["F", "16k", 0.1624, 0.3257, 0.8722]], "relaxed_in": "r²SCAN", "starting_structure": "a calculated one, made by putting other elements into a structure from the Materials Project or the Crystallography Open Database and relaxing it with the learned potential PET-OMat"}, "values": {"electron_mass_mₑ": 4.5, "electron_masses_by_direction_mₑ": {"in the ab plane": 9.7, "along c": 2.2}, "electron_density_of_states_mass_mₑ": 8.6, "effective_density_of_conduction_states_at_300_K_per_cm3": 6.4e+20, "conduction_bottom_at": "Γ", "distance_to_the_next_conduction_band_eV": 0.0, "hole_mass_mₑ": 11, "hole_masses_by_direction_mₑ": {"in the ab plane": 8.0, "along c": 28}, "hole_density_of_states_mass_mₑ": 15, "effective_density_of_valence_states_at_300_K_per_cm3": 1.5e+21, "valence_top_at": "Γ", "distance_to_the_next_valence_band_eV": 0.01}, "ground_state": {"method": "r²SCAN", "program": "dft", "energy_above_hull_meV_per_atom": 85, "magnetic_order": "none"}, "notes_on_the_results": {"notes": ["Two bands meet at the conduction bottom, to within 5 meV.", "The gap of these bands, 1.69 eV, is well under HSE06's with spin–orbit coupling, 3.67, but HSE06 can overstate the gaps of such compounds, so either may be the nearer."], "on_the_method": {"known_error": "We have no test on bands as narrow as its electrons' and holes', whose masses depend strongly on the functional, and whose real carriers often hop as small polarons."}}, "run_times": {"this_property": ["r²SCAN single point with band energies, 3 runs (11 atoms, 75 k-points): from 7 s (bands at 1 k-point) to 17 s (bands at 13 k-points) on 4 vCPUs (Intel Xeon), summing to 33 s.", "r²SCAN single point with band energies, 3 runs (11 atoms, 75 k-points): from 11 s (bands at 193 k-points) to 17 s (bands at 320 k-points) on 16 vCPUs (Intel Xeon), summing to 42 s.", "BoltzTraP2, band interpolation and Boltzmann transport (11 atoms, 8 bands, 218 irreducible k-points): 7 s on 4 vCPUs (AMD EPYC).", "Together these used 14 vCPU-minutes."]}}